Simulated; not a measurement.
{"formula": "C10H20CaN2O8S2", "space_group": "P-1", "property": "spin–orbit splittings at the band edges", "method": {"name": "r²SCAN with spin–orbit coupling", "program": "dft", "known_error": "In our tests on 11 semiconductors with no atom heavier than tellurium, r²SCAN's split-off energies were typically 5% under the measured ones (in Carrier and Wei, arXiv:cond-mat/0403409), while its gaps are usually too narrow, and its spin splittings have had only one test against measurement (Sakano et al., arXiv:1205.3005)."}, "notes": ["The bands, and so the gap, were made self-consistent with spin–orbit coupling, with no atom moved.", "The crystal has an inversion, which with time reversal keeps every level twofold, so no band's spins are split.", "Coordinates of k are in the reciprocal axes of the conventional cell.", "The remaining notes are on the crystal's structure and ground state.", "The gap in r²SCAN+rVV10 is typically 20 to 30% too narrow, by our tests."], "structure": {"cell": {"a": 5.472, "b": 7.818, "c": 9.572, "alpha": 72.01, "beta": 84.53, "gamma": 91.06}, "sites": [["Ca", "1a", 0, 0, 0], ["C", "2i", 0.058, 0.5716, 0.1871], ["C", "2i", 0.2073, 0.598, 0.5902], ["C", "2i", 0.2098, 0.7804, 0.4721], ["C", "2i", 0.2825, 0.5694, 0.0859], ["C", "2i", 0.4556, 0.82, 0.3773], ["O", "2i", 0.0767, 0.2974, 0.8369], ["O", "2i", 0.2623, 0.9321, 0.8172], ["O", "2i", 0.3211, 0.0241, 0.1279], ["O", "2i", 0.3928, 0.1645, 0.3152], ["N", "2i", 0.0099, 0.4254, 0.3046], ["H", "2i", 0.0593, 0.7848, 0.4036], ["H", "2i", 0.1196, 0.3196, 0.3125], ["H", "2i", 0.1824, 0.8841, 0.5262], ["H", "2i", 0.2086, 0.4888, 0.5409], ["H", "2i", 0.2309, 0.5944, 0.9742], ["H", "2i", 0.3715, 0.5898, 0.6484], ["H", "2i", 0.371, 0.4422, 0.1211], ["H", "2i", 0.4122, 0.6797, 0.0812], ["H", "2i", 0.3961, 0.1782, 0.5545], ["H", "2i", 0.4954, 0.7239, 0.3171], ["S", "2i", 0.4772, 0.0355, 0.2413]], "relaxed_in": "r²SCAN+rVV10", "starting_structure": "a measured one from the Crystallography Open Database"}, "values": {"r²SCAN_gap_without_the_coupling_eV": 5.6, "r²SCAN_gap_with_the_coupling_eV": 5.6, "valence_top_at": "zone-boundary point k = (0, 0.5, 0)", "conduction_bottom_at": "near k = (0.33, −0.42, 0.08)", "valence_spin_splitting_meV": 0, "valence_spin_splitting_coefficient_α_eV_Å": 0, "conduction_spin_splitting_meV": 0, "conduction_spin_splitting_coefficient_α_eV_Å": 0}, "ground_state": {"method": "r²SCAN+rVV10", "program": "dft", "energy_above_hull_meV_per_atom": 114, "magnetic_order": "none"}, "notes_on_the_results": {"notes": ["Without the coupling, neither edge is a threefold level that lies clear of the other bands, so no split-off energy is given.", "The remaining notes are on the crystal's structure and ground state.", "Its volume ends 5% smaller than in the measured structure from which it began. The calculation leaves out thermal and zero-point expansion."]}, "run_times": {"this_property": ["r²SCAN single point, 2 runs (43 atoms): 8 s (30 k-points) and 22 s (105 k-points) on 16 vCPUs (AMD EPYC).", "r²SCAN single point with band energies, 3 runs (43 atoms, 30 k-points): from 11 s (bands at 15 k-points) to 21 s (bands at 114 k-points) on 16 vCPUs (AMD EPYC), summing to 45 s.", "r²SCAN+SOC single point with band energies (43 atoms, 30 k-points, with a search for the band edges over many further k-points): 23 s on 16 vCPUs (AMD EPYC).", "Together these used 26 vCPU-minutes."]}}